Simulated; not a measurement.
{"formula": "IrSbS4", "space_group": "C2/m", "property": "dielectric response", "method": {"name": "r²SCAN perturbation theory for the field, and r²SCAN+rVV10 finite displacements for the vibrations, at 0 K", "program": "dft", "known_error": "In our tests against measurements, in r²SCAN, electronic permittivities over 5, in transition metals' compounds, were typically 16% too high (12 crystals), and static ones under 20 in those compounds were 13% off (10, mostly measured at room temperature)."}, "notes": ["In our tests on crystals that have gaps under 1.5 eV and no Pb or Bi, the electronic permittivity was up to 40% off.", "The indices and the reflectance, at normal incidence, hold well below the gap and above the vibrations, and the polarisability is by Clausius and Mossotti's relation. A single permittivity is a mean over directions, and the single index and the reflectance follow from the mean electronic permittivity. The principal indices are listed lowest first, and the birefringence is their spread.", "Tensors have x along a and y in the plane of a and b, and a Born tensor is that of the atom at its site's listed position, with a row for each direction of the field. An element's sites are numbered in the structure's order.", "The listed frequencies are harmonic, at Γ and transverse, with each degenerate set given once. Stability away from Γ wasn't calculated.", "The values leave out spin–orbit coupling.", "The remaining notes are on the crystal's structure and ground state.", "The gap in r²SCAN+rVV10 is typically 20 to 30% too narrow, by our tests."], "caution": "Some of these results are doubtful; see the notes after them.", "values": {"static_permittivity": 14.0, "electronic_permittivity": 10.2, "ionic_permittivity": 3.81, "refractive_index": 3.19, "principal_refractive_indices": [2.493, 3.39, 3.585], "birefringence": 1.093, "reflectance_below_the_gap": 0.273, "electronic_polarisability_Å3_per_formula_unit": 22.5, "static_permittivity_tensor": [[8.48, 0, -3.67], [0, 19.4, 0], [-3.67, 0, 14.1]], "electronic_permittivity_tensor": [[7.69, 0, -2.76], [0, 11.5, 0], [-2.76, 0, 11.4]], "born_charges_e": [{"site": "Ir", "mean": -0.65, "tensor": [[-0.57, 0, 0.91], [0, 0.62, 0], [0.88, 0, -2.01]]}, {"site": "Sb", "mean": 4.24, "tensor": [[1.82, 0, -1.32], [0, 5.75, 0], [-0.78, 0, 5.15]]}, {"site": "S1", "mean": -1.24, "tensor": [[-0.6, 0, 0.24], [0, -1.93, 0], [0.13, 0, -1.2]]}, {"site": "S2", "mean": -0.55, "tensor": [[-0.02, 0, -0.04], [0, -1.25, 0], [-0.18, 0, -0.37]]}], "infrared_active_frequencies_cm-1": [109, 115, 196, 239, 253, 286, 298, 330, 365], "permittivity_that_each_adds": [0.11, 1.8, 0.81, 0.01, 0.79, 0.06, 0.11, 0.11, 0.0], "other_optical_frequencies_cm-1": [263, 278, 297, 318, 332, 358], "highest_polar_longitudinal_frequency_cm-1": 365}, "structure": {"cell": {"a": 12.655, "b": 3.603, "c": 6.203, "beta": 117.77}, "sites": [["Ir", "2a", 0, 0, 0], ["Sb", "2d", 0, 0.5, 0.5], ["S", "4i", 0.1238, 0, 0.8083], ["S", "4i", 0.3874, 0, 0.7421]], "relaxed_in": "r²SCAN+rVV10", "starting_structure": "a calculated one from the Alexandria database"}, "ground_state": {"method": "r²SCAN+rVV10", "program": "dft", "energy_above_hull_meV_per_atom": 0, "magnetic_order": "none"}, "notes_on_the_results": {"notes": ["Light that passes straight through the layers has indices of 3.390 and 3.585, which differ by 0.195. The least direct gap is only 1.46 eV in r²SCAN+rVV10, whose gaps are usually too narrow, so the electronic permittivity and the figures that grow with it may be too large. In our tests r²SCAN's ε∞ was 7% above measurement in GaAs, but 29% in Cu₂O, whose band edge has d states.", "For a field straight across the layers the static permittivity is 6.66. Of the 3.81 that the ions add to the mean permittivity, 1.80 comes from the vibration at 115 cm⁻¹ (kinetic energy 62% Sb, 27% Ir and 10% S), 0.81 from that at 196 cm⁻¹ (59% Sb, 23% S and 18% Ir) and 0.79 from that at 253 cm⁻¹ (82% S). The lowest vibration that adds 0.1 or more is at 109 cm⁻¹ (47% Sb, 32% Ir and 21% S), and adds 0.11. The polar vibrations' mean frequency, weighted by what each adds and taken over inverse squares, is 144 cm⁻¹.", "The lowest optical vibration's kinetic energy is 47% Sb, 32% Ir and 21% S, and the highest one's 87% S and 10% Sb.", "The structure's symmetry forbids piezoelectricity."]}, "run_times": {"this_property": ["r²SCAN+rVV10 finite-difference Γ-point phonons with their ground state (6 atoms, 200 k-points): 49 s on 16 vCPUs (AMD EPYC).", "r²SCAN DFPT permittivity and Born charges with their ground state (6 atoms, 200 k-points, further k-points of its own for the field's response): 26 s on 16 vCPUs (AMD EPYC).", "Together these used 20 vCPU-minutes."]}}